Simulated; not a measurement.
{"formula": "Ca(H2PO2)2", "space_group": "C2/c", "property": "electric field gradients and quadrupole couplings", "method": {"name": "r²SCAN+rVV10", "program": "dft", "known_error": "In our tests on 74 crystals, 83 quadrupole couplings of various elements lay typically 10% from the measured ones, and within 25% four times in five, though small ones can be far off."}, "notes": ["The gradients are for atoms at rest. Vzz is the tensor's principal value of largest size. A coupling is the size of eQVzz/h, for the isotope's tabulated quadrupole moment Q (Stone, IAEA, INDC(NDS)-0833, 2021). A site's number counts its element's sites in the structure's order.", "Our tests had no ²H. Where water or a CH₃, NH₃ or NH₄ group turns, a measured coupling is an average, and can be far smaller.", "The remaining notes are on the crystal's structure and ground state.", "The gap in r²SCAN+rVV10 is typically 20 to 30% too narrow, by our tests."], "values": {"sites": {"Ca": {"Vzz_1e21_V_per_m2": 0.78, "asymmetry": 0.44, "isotope": "43Ca", "quadrupole_coupling_size_MHz": 0.77, "highest_NQR_line_MHz": 0.162}, "H1": {"Vzz_1e21_V_per_m2": 1.63, "asymmetry": 0.03, "isotope": "2H", "quadrupole_coupling_size_MHz": 0.113, "highest_NQR_line_MHz": 0.085}, "H2": {"Vzz_1e21_V_per_m2": 1.62, "asymmetry": 0.02, "isotope": "2H", "quadrupole_coupling_size_MHz": 0.112, "highest_NQR_line_MHz": 0.085}, "P": {"Vzz_1e21_V_per_m2": 1.25, "asymmetry": 0.46}, "O1": {"Vzz_1e21_V_per_m2": 7.86, "asymmetry": 0.15, "Vzz_axis": "towards a neighbouring P", "isotope": "17O", "quadrupole_coupling_size_MHz": 4.87, "highest_NQR_line_MHz": 1.45}, "O2": {"Vzz_1e21_V_per_m2": 7.71, "asymmetry": 0.25, "Vzz_axis": "towards a neighbouring P", "isotope": "17O", "quadrupole_coupling_size_MHz": 4.77, "highest_NQR_line_MHz": 1.41}}}, "structure": {"cell": {"a": 14.968, "b": 5.665, "c": 6.483, "beta": 102.4}, "sites": [["Ca", "4e", 0, 0.1712, 0.25], ["H", "8f", 0.1735, 0.2211, 0.9357], ["H", "8f", 0.2239, 0.3104, 0.6473], ["P", "8f", 0.1439, 0.3113, 0.7296], ["O", "8f", 0.0768, 0.1326, 0.6075], ["O", "8f", 0.1114, 0.439, 0.2406]], "relaxed_in": "r²SCAN+rVV10", "starting_structure": "a calculated one from the Materials Project"}, "ground_state": {"method": "r²SCAN+rVV10", "program": "dft", "energy_above_hull_meV_per_atom": 52, "magnetic_order": "none"}, "notes_on_the_results": {"notes": ["By Löwdin's projections, O1's p orbital along the axis of Vzz holds 1.55 electrons, and the two across it 1.77 each on average; O2's p orbital along the axis of Vzz holds 1.56 electrons, and the two across it 1.77 each on average. These counts move charge from anions to cations, so they compare only between sites with like neighbours, and to about 0.03 electron. In our tests such counts followed large changes of a gradient, but not always those of about 10%."]}, "run_times": {"this_property": ["r²SCAN+rVV10 single point with electric field gradients (22 atoms, 162 k-points): 10 s on 16 vCPUs (AMD EPYC).", "r²SCAN+rVV10 single point (22 atoms, 162 k-points): 10 s on 16 vCPUs (AMD EPYC).", "Together these used 5.3 vCPU-minutes."]}}